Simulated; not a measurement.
{"formula": "TlCdAsCl6", "space_group": "P312", "property": "electric field gradients and quadrupole couplings", "method": {"name": "r²SCAN+rVV10", "program": "dft", "known_error": "In our tests on 74 crystals, 83 quadrupole couplings of various elements lay typically 10% from the measured ones, and within 25% four times in five, though small ones can be far off."}, "notes": ["The gradients are for atoms at rest. Vzz is the tensor's principal value of largest size. A coupling is the size of eQVzz/h, for the isotope's tabulated quadrupole moment Q (Stone, IAEA, INDC(NDS)-0833, 2021).", "Spin–orbit coupling is left out, which can move the gradients at and beside Tl. In our tests it moved some heavy elements' by next to nothing, and Bi's in Bi₂Se₃ by over half.", "We haven't compared a gradient at Tl with measurement, so the known error doesn't cover it.", "The remaining notes are on the crystal's structure and ground state.", "Without spin–orbit coupling, the gap in r²SCAN+rVV10 of a halide of Tl or Pb is typically about 10% too narrow.", "With spin–orbit coupling a gap in r²SCAN+rVV10 is usually too narrow, so it needn't be nearer the real one than the gap without."], "caution": "Some of these results are doubtful; see the notes after them.", "structure": {"cell": {"a": 6.649, "c": 6.823}, "sites": [["Tl", "1a", 0, 0, 0], ["Cd", "1d", "1/3", "2/3", 0.5], ["As", "1f", "2/3", "1/3", 0.5], ["Cl", "6l", 0.3775, 0.0136, 0.7156]], "relaxed_in": "r²SCAN+rVV10", "starting_structure": "a calculated one from the Alexandria database"}, "values": {"sites": {"Tl": {"Vzz_1e21_V_per_m2": -3.62, "asymmetry": 0.0}, "Cd": {"Vzz_1e21_V_per_m2": 0.97, "asymmetry": 0.0}, "As": {"Vzz_1e21_V_per_m2": 0.26, "asymmetry": 0.0, "isotope": "75As", "quadrupole_coupling_size_MHz": 1.95, "highest_NQR_line_MHz": 0.974}, "Cl": {"Vzz_1e21_V_per_m2": 11.1, "asymmetry": 0.98, "isotope": "35Cl", "quadrupole_coupling_size_MHz": 21.8, "highest_NQR_line_MHz": 12.6}}}, "ground_state": {"method": "r²SCAN+rVV10", "program": "dft", "energy_above_hull_meV_per_atom": 79, "magnetic_order": "none"}, "notes_on_the_results": {"notes": ["By Löwdin's projections, Cl's p orbital along the axis of Vzz holds 1.66 electrons, and the two across it 1.90 each on average. These counts move charge from anions to cations, so they compare only between sites with like neighbours, and to about 0.03 electron. In our tests such counts followed large changes of a gradient, but not always those of about 10%.", "Where the asymmetry is near 1, Vzz's sign and axis say little."]}, "run_times": {"this_property": ["r²SCAN+rVV10 single point with electric field gradients (9 atoms, 192 k-points): 40 s on 4 vCPUs (Intel Xeon).", "r²SCAN+rVV10 single point (9 atoms, 192 k-points): 42 s on 4 vCPUs (Intel Xeon).", "Together these used 5.5 vCPU-minutes."]}}